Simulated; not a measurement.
{"formula": "Fe2ZrO5", "space_group": "Cmcm", "property": "lattice thermal conductivity", "of": {"temperature_K": 300}, "method": {"name": "the phonons' Boltzmann equation with three-phonon, four-phonon and isotope scattering but none by spins, and wave-like tunnelling between branches, on forces from r²SCAN+U", "program": "The DFT code, phono3py 4.13 and FourPhonon 1.3, with our own scripts for the force constants", "known_error": "In our test of r²SCAN near 300 K on 44 crystals that are bonded in three dimensions, it lay typically 13% above single crystals' measured values and 50% above polycrystals', and one in ten was off by a factor of 2. None of those was a metal or a magnet, or held hydrogen."}, "notes": ["The crystal is taken as perfectly ordered, and any mixing of its elements on one kind of site, as in a solid solution, would usually lower the conductivity, and greatly if their masses differ widely.", "The conductivity is a mean over directions, for the perfect lattice as it is at 0 K, whether or not that survives to this temperature.", "The force constants were fitted to the forces in 46 randomly displaced supercells, with Born charges found by perturbation theory with PBEsol+U, on the crystal as relaxed in that, with a U of 3.5 eV on Fe.", "The strongest bonds set the cubic forces' share, which says little of a loosely held atom.", "The carriers' medians are weighted by the heat that each mode carries, and that of the free path needn't be the product of the other two. These medians follow whichever modes still carry the heat, so more scattering can raise them.", "Branches are counted from the lowest at each wavevector.", "The phonons' mesh has 550 wavevectors, and a listed mode's share of the heat is that of all its equivalent wavevectors together. The modes nearest Γ also stand for the longer waves that the mesh misses, so their shares, and those of the lowest frequencies, depend on the mesh.", "Tunnelling between branches is in the conductivity, and is left out of the shares of the heat and of the medians.", "An element's sites are numbered in the order in which the structure lists them.", "The heat capacity and the diffusivity too are the vibrations' alone.", "Wavevectors q are in the reciprocal axes of the conventional cell. After ≡ comes the shortest equivalent one.", "The remaining notes are on the crystal's structure and ground state.", "In our tests on oxides, the gap in r²SCAN with a U missed measured ones by 0.5 eV on average, and was about as often too wide as too narrow.", "r²SCAN+U can choose the wrong magnetic order, or give one to a crystal that really has none."], "caution": "The crystal's structure or ground state is in some doubt; see the notes after the results.", "structure": {"cell": {"a": 3.797, "b": 10.041, "c": 10.428}, "sites": [["Fe", "8f", 0, 0.1363, 0.0547], ["Zr", "4c", 0, 0.8099, 0.25], ["O", "4c", 0, 0.2308, 0.25], ["O", "8f", 0, 0.045, 0.6159], ["O", "8f", 0, 0.3076, 0.5697]], "relaxed_in": "r²SCAN+U (U = 2.5 eV on Fe)", "starting_structure": "a calculated one from the Open Quantum Materials Database"}, "values": {"conductivity_W_per_m_K": 6.7, "conductivity_by_axis_W_per_m_K": {"a": 6.4, "b": 6.0, "c": 7.8}, "isotopically_pure_conductivity_W_per_m_K": 6.7, "conductivity_in_100_nm_grains_W_per_m_K": 4.0, "conductivity_by_axis_within_one_100_nm_grain_W_per_m_K": {"a": 4.2, "b": 3.4, "c": 4.4}, "frequency_below_which_heat_is_carried_in_100_nm_grains_cm-1": {"50%": 93, "90%": 309}, "percent_of_heat_by_the_lowest_three_branches_in_100_nm_grains": 55, "lattice_thermal_diffusivity_mm2_per_s": 2.6, "isochoric_heat_capacity_MJ_per_m3_K": 2.57, "heat_carriers": {"median_free_path_nm": 65, "median_speed_km_per_s": 3.3, "median_lifetime_ps": 16, "percent_of_heat_capacity_that_carries_half_the_heat": 0.38}, "frequency_below_which_heat_is_carried_cm-1": {"50%": 58, "90%": 226}, "percent_of_heat_by_frequency_cm-1": {"0 to 50": 41, "50 to 100": 32, "100 to 150": 10, "150 to 200": 4, "200 to 250": 4, "250 to 300": 2, "300 to 350": 2, "over 350": 4}, "percent_of_heat_by_branch": {"1": 43, "2": 13, "3": 17, "4": 5, "5": 3, "6": 1, "7 to 48": 17}, "modes_that_carry_the_most_heat": [{"branch": 1, "at": "q = (0, 1/5, 1/5)", "equivalent_wavevectors": 4, "frequency_cm-1": 32, "speed_km_per_s": 3.7, "lifetime_ps": 120, "percent_of_heat": 6.2}, {"branch": 1, "at": "q = (0, 0, 1/5)", "equivalent_wavevectors": 2, "frequency_cm-1": 27, "speed_km_per_s": 4.1, "lifetime_ps": 180, "percent_of_heat": 5.9}, {"branch": 1, "at": "q = (0, 1/5, 0)", "equivalent_wavevectors": 2, "frequency_cm-1": 17, "speed_km_per_s": 2.6, "lifetime_ps": 360, "percent_of_heat": 5.1}, {"branch": 1, "at": "q = (1/11, 0, 0)", "equivalent_wavevectors": 2, "frequency_cm-1": 22, "speed_km_per_s": 2.8, "lifetime_ps": 220, "percent_of_heat": 4.8}, {"branch": 3, "at": "q = (0, 1/5, 0)", "equivalent_wavevectors": 2, "frequency_cm-1": 49, "speed_km_per_s": 7.3, "lifetime_ps": 28, "percent_of_heat": 3.1}, {"branch": 3, "at": "q = (1/11, 1/5, 0)", "equivalent_wavevectors": 4, "frequency_cm-1": 72, "speed_km_per_s": 6.7, "lifetime_ps": 16, "percent_of_heat": 2.9}, {"branch": 3, "at": "q = (1/11, 0, 0)", "equivalent_wavevectors": 2, "frequency_cm-1": 59, "speed_km_per_s": 7.1, "lifetime_ps": 17, "percent_of_heat": 2.3}, {"branch": 1, "at": "q = (0, 1/5, 2/5)", "equivalent_wavevectors": 4, "frequency_cm-1": 55, "speed_km_per_s": 3.8, "lifetime_ps": 49, "percent_of_heat": 2.1}], "heat_capacity_weighted_anharmonic_linewidth_percent_of_frequency": 3.3, "cubic_forces_at_classical_thermal_displacements_percent_of_harmonic": 15, "four_phonon_percent_of_heat_carrying_phonons_scattering": 10, "tunnelling_percent_of_conductivity": 9}, "ground_state": {"method": "r²SCAN+U", "program": "dft", "energy_above_hull_meV_per_atom": 72, "magnetic_order": "antiferromagnetic"}, "notes_on_the_results": {"notes": ["The forces are those of the antiferromagnetic state that was calculated, at 0 K. Its spins then have less symmetry than the crystal, so the fit averages the force constants over their domains, and misses the harmonic forces by 0.2%. Heat that the spins carry is left out, and so is their scattering of phonons. That scattering would lower the lattice's part, above all where the spins are disordered. In our test at 300 K, MnF₂, MnO and MnTe, and NiO and Fe₂O₃ with a U, came out at 0.7 to 1.4 times their measured conductivities, but Cr₂O₃ at 3.4 times.", "The conductivity would be 11% higher without four-phonon scattering, and unchanged in the relaxation-time approximation.", "Our own correction for the longest sound waves, which phono3py's mesh samples poorly, gives 16% of the conductivity.", "The grains' walls are taken to scatter every phonon. The conductivity in grains includes 0.58 W/(m K) of tunnelling, which was calculated again with the walls' scattering added to the modes' widths. The values by axis within one grain include tunnelling.", "Tunnelling isn't calculated again for the mean values without four-phonon scattering and with one isotope of each element, but is held at 0.58 W/(m K).", "By the fitted force constants, the lowest optical mode at Γ is 114 cm⁻¹, moving the atoms mostly along a, with 73% of its kinetic energy on Zr, 13% on Fe and 13% on O; and the lowest mode of the waves that double the cell, at the zone-boundary point q = (1, 0, 0) ≡ (0, 1, 0), is 64 cm⁻¹, moving the atoms mostly along a, with 42% of its kinetic energy on Zr, 39% on Fe and 20% on O (10% on O3). A mode can be low because its atoms are heavy, so these shares needn't show which atom is held most loosely.", "A separate calculation of its harmonic spectrum, by frozen waves, found no imaginary mode at its own wavevectors.", "The remaining notes are on the crystal's structure and ground state.", "In its magnetic order, a distortion strains the crystal by up to 0.2%, which is averaged out in the structure that is given."]}, "run_times": {"this_property": ["Drawing of randomly displaced supercells: 2 s on 4 vCPUs (AMD EPYC).", "r²SCAN+U single point, 50 runs (spin-polarised): from 16 s (128 atoms, 3 k-points) to 2.8 min (160 atoms, 6 k-points) on 16 vCPUs, summing to 50 min.", "PBEsol+U single point, 2 runs (32 atoms, spin-polarised): 11 s (36 k-points) and 25 s (108 k-points) on 16 vCPUs (Intel Xeon).", "PBEsol+U relaxation (32 atoms, 36 k-points, spin-polarised, 5 steps): 31 s on 16 vCPUs (Intel Xeon).", "PBEsol+U single point with band energies, 2 runs (32 atoms, 108 k-points, spin-polarised): 49 s (bands at 20 k-points) and 70 s (bands at 77 k-points) on 16 vCPUs (Intel Xeon).", "PBEsol+U DFPT permittivity and Born charges with their ground state (32 atoms, 40 k-points, further k-points of its own for the field's response, spin-polarised): 2.9 min on 16 vCPUs (Intel Xeon).", "phono3py and FourPhonon, phonon Boltzmann transport with three-phonon scattering and randomly sampled four-phonon processes, after a fit of force constants to given forces (16 atoms, 550 three-phonon q-points): 3.9 min on 16 vCPUs (AMD EPYC).", "Together these used 16 vCPU-hours."]}}